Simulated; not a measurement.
{"formula": "Mg2Cd3TeS4", "space_group": "I-4m2", "property": "point defect", "of": {"defect": "Te on S's site", "site": ["S", "4f", 0, 0.5, 0.6375]}, "method": {"name": "r²SCAN+rVV10 supercell at one k-point, searched from several starting structures in PBEsol, corrected for its size, and set against HSE06's band edges", "program": "VASP 6.6.1, with our DFT code for the band edges and the permittivity, and pydefect 0.10.1 for the correction"}, "notes": ["Charges from +2 to −2 were calculated, in a supercell of 90 atoms whose images lie 12.6 Å apart. There, at one mean-value k-point, away from Γ, VASP relaxed 16 defect structures with PBEsol, and then, with r²SCAN+rVV10, the best at each charge that the defect held. A relaxation stops, often at its first step in the second functional, once it is predicted to gain under 4 meV more in the first or 8 meV in the second, and that gain is counted. One that runs out of steps may have up to 50 meV left. The size correction (after Kumagai and Oba) uses a static permittivity of 8.2 to 8.3 by axis. Of two sites it is on the one that is lowest at a charge of 0, by 0.08 eV in PBEsol. Its other charges were started only there, and on another site its levels may differ.", "An electron that might trap itself beside it wasn't sought. Only the nearest neighbours are listed, so longer bonds may be left out.", "The remaining notes are on the crystal's structure and ground state.", "The gap in r²SCAN+rVV10 is typically 20 to 30% too narrow, by our tests."], "caution": "Some of these results are doubtful; see the notes after them.", "structure": {"cell": {"a": 4.211, "c": 28.906}, "sites": [["Mg", "4e", 0, 0, 0.4066], ["Cd", "2a", 0, 0, 0], ["Cd", "4e", 0, 0, 0.1875], ["Te", "2c", 0, 0.5, 0.25], ["S", "4f", 0, 0.5, 0.0495], ["S", "4f", 0, 0.5, 0.6375]], "relaxed_in": "r²SCAN+rVV10", "starting_structure": "a calculated one, made by putting other elements into a structure from the Materials Project or the Crystallography Open Database and relaxing it with the learned potential PET-OMat"}, "values": {"host_band_gap_eV": 1.77, "stable_charges": [0], "transition_levels": [], "formation_energy_with_fermi_level_at_valence_band_top_eV": {"0": 0.49}, "formation_energy_with_fermi_level_in_mid_gap_eV": 0.49, "growth_for_these_energies": {"favours_the_defect": "most", "chemical_potentials_from_elements_at_0_K_eV": {"Te": -1.03, "S": -1.57}, "in_equilibrium_with": ["the phases into which the crystal would decompose, in its place", "solid CdS from the Materials Project", "solid CdTe from the Materials Project"]}}, "ground_state": {"method": "r²SCAN+rVV10", "program": "our DFT code", "energy_above_hull_meV_per_atom": 51, "magnetic_order": "none"}, "notes_on_the_results": {"notes": ["Aligned by the mean electrostatic potential, HSE06's valence-band top lies 0.26 eV below r²SCAN+rVV10's, and its conduction-band bottom 0.18 eV above r²SCAN+rVV10's, whose gap is 1.32 eV with the supercell's settings. These values leave out spin–orbit coupling, which narrows the ground state's gap by 0.09 eV. Unless it is said below, a deep level stays put while those edges move, so its depth changes by that edge's shift.", "The defect is neutral at every Fermi level, with no level in the gap.", "At a charge of 0, it has 2 Mg at 2.73 Å and 2 Cd at 2.77 Å, where S had 2 Mg at 2.46 Å and 2 Cd at 2.55 Å.", "These energies put the crystal 51 meV per atom above its competing phases of other formulas, so it is taken as level with them, which narrows the chemical potentials' range or fixes them.", "No growth is in equilibrium with so unstable a crystal. Its own atoms' chemical potentials are on average 0.05 eV higher than those that are used, and one element's may be many times that, which would shift the formation energies, but not the levels."], "on_the_method": {"known_error": "This sort of defect wasn't checked systematically, but donors' levels deeper than 0.1 eV were 0.4 eV from measured ones on average, and anion vacancies' 0.6 eV; formation energies were 0.5 eV off for Schottky and Frenkel pairs, nearly all in halides, and a like calculation of neutral oxygen vacancies was 0.8 eV off."}}, "run_times": {"this_property": ["Our DFT code, r²SCAN single point, 2 runs (10 atoms): 8 s (49 k-points) and 33 s (243 k-points) on 4 vCPUs (Intel Xeon).", "Our DFT code, r²SCAN single point with band energies, 2 runs (10 atoms, 49 k-points): 5 s (bands at 8 k-points) and 15 s (bands at 34 k-points) on 4 vCPUs (AMD EPYC).", "Our DFT code, HSE06 single point with band energies (10 atoms, 81 k-points, bands at 1 k-point): 97 s on 16 vCPUs (AMD EPYC).", "Our DFT code, r²SCAN single point with band energies (10 atoms, 81 k-points, bands at 4 k-points): 11 s on 4 vCPUs (AMD EPYC).", "Our DFT code, r²SCAN DFPT Γ-point phonons, permittivity and Born charges with their ground state (10 atoms, 81 k-points, 200-point k-mesh for the density and further k-points of its own for the field's response): 67 s on 16 vCPUs (AMD EPYC).", "pydefect, finite-size charge corrections, 14 runs: 2 to 4 s each on 4 vCPUs (AMD EPYC), summing to 34 s.", "Its runs, timed or not, include those on the perfect crystal, and any on an element, but not those behind its hull of competing phases."]}}